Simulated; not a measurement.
{"formula": "HfIr", "space_group": "Cmcm", "property": "orbital make-up of the electronic states", "method": {"name": "r²SCAN, with Löwdin's projections of the states", "program": "our DFT code", "known_error": "In our tests on 61 crystals, our DFT code and VASP agreed within 0.05 eV on a centre and 1 point on a share nine times in ten, but another choice of orbitals often changes a share by 10 to 60% of itself, and typically moves a centre by 0.1 eV, or by 0.3 for an early metal's d and 0.7 for a metal's p."}, "notes": ["Our DFT code projects the states on free atoms' orbitals, made orthogonal by Löwdin's method, and our own script averages over energy, so counts and shares are approximate.", "A shell's centre is the mean energy of the middle 80% of its filled states, over all its element's atoms, and its marks are the means around their 10% and 90% points. Its count includes its share of the bonds, so a formally empty shell has one too.", "Energies are from the Fermi level, and states are counted down to −12 eV, or −17 for Hf 5d. A shell may have gaps between its marks, so its centre is a mean and needn't be a level. Weight in a distant band can pull a mark far out, and the centre too.", "Densities of states are of both spins, and are converged to about 5%, except beside narrow peaks and in dips. Those at the Fermi level are averaged over about 0.1 eV, so beside a steep edge they take in its tail.", "The rest of the states lies in shells that aren't named, such as most elements' outer s, or in no orbital, as between the atoms. Most metals' empty p shells aren't projected on, so their neighbours' counts and shares take in part of that weight.", "These states are calculated without spin–orbit coupling, which would split Hf 5d and Ir 5d."], "caution": "The crystal's structure or ground state is in some doubt; see the notes after the results.", "values": {"filled_shells": {"Hf 5d": {"electrons_per_atom": 2.9, "centre_eV": -3.25, "lower_mark_eV": -5.5, "upper_mark_eV": -0.8}, "Ir 5d": {"electrons_per_atom": 8.0, "centre_eV": -3.3, "lower_mark_eV": -5.0, "upper_mark_eV": -1.6}}, "states_at_the_fermi_level_per_eV_per_atom": 0.31, "mean_states_per_eV_per_atom_in_ranges_from_the_fermi_level": {"−1.5 to 0 eV": 0.51, "−0.3 to 0 eV": 0.41, "0 to 0.3 eV": 0.25, "0 to 1.5 eV": 0.55}, "shares_at_the_fermi_level_percent": {"Ir 5d": 38, "Hf 5d": 33, "the rest": 29}, "states_at_the_fermi_level_per_eV_per_atom_of_its_element": {"Hf 5d": 0.21, "Ir 5d": 0.24}}, "structure": {"cell": {"a": 3.333, "b": 19.634, "c": 4.361}, "sites": [["Hf", "4c", 0, 0.0606, 0.25], ["Hf", "4c", 0, 0.8052, 0.25], ["Ir", "4c", 0, 0.4434, 0.25], ["Ir", "4c", 0, 0.6679, 0.25]], "relaxed_in": "r²SCAN", "starting_structure": "a calculated one from the Alexandria database"}, "ground_state": {"method": "r²SCAN", "program": "our DFT code", "energy_above_hull_meV_per_atom": 0, "magnetic_order": "none"}, "notes_on_the_results": {"notes": ["Within 1.5 eV of the Fermi level the density of states, per eV and atom and averaged over about 0.1 eV, is highest (0.98) at +1.30 eV. Within 1.5 eV of the Fermi level it is lowest (0.23) at +0.30 eV.", "The remaining notes are on the crystal's structure and ground state.", "Learned potentials relaxed some other structures of this formula and put them higher, and DFT didn't calculate them, so one may still be lower."]}, "run_times": {"this_property": ["Our DFT code, r²SCAN single point with density of states (8 atoms, 968 k-points, 6,000-point k-mesh for the density of states): 63 s on 16 vCPUs (AMD EPYC)."]}}